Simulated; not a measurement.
{"formula": "CaCN2", "space_group": "Pnma", "property": "surface energy and band edges", "of": {"face": "(0 1 0)", "termination": "CaCN2, with CaCN2 at 1.84 Å beneath it as cut"}, "method": {"name": "r²SCAN on a slab, with HSE06 for the band edges that are marked so", "program": "dft", "known_error": "In our tests on ten faces, ionisation energies were on average 0.4 eV off in HSE06 and 0.8 in r²SCAN, and up to 1.1 and 1.7 too low (MgO), and seven faces' affinities 0.3 and 0.4 eV off on average, and up to 0.9 and 1.2; the surface energy is untested."}, "notes": ["The band edges are the crystal's own, and leave out the face's states in the gap.", "The cut breaks 13.1 Ca–N (2.47 Å) bonds per nm², for the two new faces together.", "The slab is bare and stoichiometric. A learned potential (PET-OMat) chose its cut and starting positions, from which r²SCAN relaxed it, with its middle held. A reconstruction may have been missed.", "The remaining notes are on the crystal's structure and ground state.", "The gap in r²SCAN is typically 20 to 30% too narrow, by our tests."], "caution": "Some of these results are doubtful; see the notes after them.", "values": {"surface_energy_J_per_m2": 0.76, "ionisation_energy_eV": 4.98, "electron_affinity_eV": 0.4, "ionisation_energy_hse06_eV": 5.5, "electron_affinity_hse06_eV": 0.11, "gap_at_face_eV": 3.69, "filled_surface_states_above_valence_top_eV": 0.24, "empty_surface_states_below_conduction_bottom_eV": 0.64, "tensile_surface_stress_averaged_over_directions_N_per_m": -0.1, "outer_atoms_move_out_from_slab_middle_A": {"Ca": -0.2, "C": -0.06, "N": -0.07}}, "structure": {"cell": {"a": 11.816, "b": 3.678, "c": 5.167}, "sites": [["Ca", "4c", 0.1303, 0.25, 0.0939], ["C", "4c", 0.3782, 0.25, 0.0964], ["N", "4c", 0.3236, 0.25, 0.8936], ["N", "4c", 0.4288, 0.25, 0.3036]], "relaxed_in": "r²SCAN", "starting_structure": "a calculated one from the Alexandria database", "slab": {"atoms": 80, "thickness_A": 18.4, "surface_cell": {"a": 5.17, "b": 11.82, "gamma": 90.0}}}, "ground_state": {"method": "r²SCAN", "program": "dft", "energy_above_hull_meV_per_atom": 9, "magnetic_order": "none"}, "notes_on_the_results": {"notes": ["The lowest of the face's empty states lies only 1.05 eV under the vacuum level, and so may reach well outside the face.", "The remaining notes are on the crystal's structure and ground state.", "The crystal lies 9 meV per atom above another structure of this formula, a measured one (COD 1539973) in space group R-3m."]}, "run_times": {"this_property": ["The learned potential PET-OMat, first guess at the structure, which DFT may not use (16 atoms): 13 s on 4 vCPUs (AMD EPYC).", "The learned potential PET-OMat, screening and relaxations of candidate slabs, 3 runs (at most 128 atoms): from 99 s (1 face) to 14 min (12 faces) on 16 vCPUs, summing to 17 min.", "r²SCAN relaxation in a fixed cell (16 atoms, 20 k-points, cell with vacuum, 4 steps): 24 s on 4 vCPUs (Intel Xeon).", "r²SCAN relaxation in a fixed cell, 7 runs (cell with vacuum): from 7 s (16 atoms, 20 k-points, 4 steps) to 72 s (64 atoms, 6 k-points, 4 steps) on 16 vCPUs (Intel Xeon), summing to 4.5 min.", "r²SCAN single point, 8 runs: from 8 s (16 atoms, 72 k-points) to 48 s (32 atoms, 24 k-points, cell with vacuum) on 4 vCPUs (Intel Xeon), summing to 2.4 min.", "r²SCAN single point, 7 runs (cell with vacuum): from 10 s (64 atoms, 4 k-points) to 50 s (96 atoms, 8 k-points) on 16 vCPUs, summing to 3.1 min.", "r²SCAN single point with band energies, 4 runs (cell with vacuum): from 28 s (32 atoms, 24 k-points, bands at 33 k-points) to 1.7 min (96 atoms, 8 k-points, bands at 14 k-points) on 16 vCPUs (Intel Xeon), summing to 4.6 min.", "r²SCAN single point with band energies, 2 runs (16 atoms, bands at 1 k-point): 9 s (30 k-points) and 9 s (32 k-points) on 4 vCPUs (Intel Xeon).", "HSE06 single point with band energies (16 atoms, 30 k-points, bands at 2 k-points): 11 s on 16 vCPUs (Intel Xeon).", "HSE06 single point, 4 runs (cell with vacuum): from 14 s (16 atoms, 12 k-points) to 87 s (48 atoms, 6 k-points) on 16 vCPUs (Intel Xeon), summing to 3.4 min.", "Together these used 9.1 vCPU-hours.", "These runs were for 4 cuts of its faces together."]}}